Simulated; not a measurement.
{"material": "amorphous Nb₀.₆Zr₀.₄O₂.₃ on GaN", "family": "amorphous insulators on GaN and silicon carbide", "design": {"channel": "GaN", "host": "Nb", "guest": "Zr", "share": 0.4, "nitrogen": 0}, "what": "one periodic stack of amorphous Nb₀.₆Zr₀.₄O₂.₃ and GaN(0001), with two interfaces", "formula": "Ga120Nb18Zr12H18N120O78", "method": "Quenched from the melt with the learned potential PET-MAD, and partly relaxed in r²SCAN with the channel's inner planes held. The barriers use this stack's line-up, HSE06 edges for the channel, and dielectric-dependent PBE0 edges for the vibrating glass. The channel is two mirrored halves, whose backs are capped with hydrogen and face each other across a gap.", "check_against_measurements": {"summary": "Barriers for holes were compared with 18 photoemission values from three groups, mostly of simple oxides on GaN. A change of insulator within one group's values was 0.63 eV off, against 1.03 eV for predicting no change, but among the metal oxides alone it was hardly better than predicting no change. Barriers for electrons failed the same check (1.6 eV off, no better than no change), and oxynitrides, the interface's own dipole and the other properties are unchecked.", "properties": {"barrier for holes": {"bar": "missed, with an error in a change of 0.63 eV, where 0.5 was allowed and predicting no change gives 1.03", "least_change_taken_as_resolved": "0.65 eV"}}, "failed": {"barrier for electrons": "an error in a change of 1.63 eV, against a bar of 0.50 and 1.60 for predicting no change"}}, "known_limit": "Against 12 measured cases on GaN and SiC, ten of this method's conduction edges were within about 0.8 eV, as often high as low. MgO's was about 3 eV too low, and that of an oxide of Al and Ti 1.5 eV too high. So a change in the barrier for electrons between insulators was no better than predicting none.", "caveats": ["By our own rule, a cell is partly crystallised if its cations' strongest Bragg peak is over half a perfect crystal's. Glassy ones have 0.15 to 0.4 of it, and some lie between.", "The hybrid's gaps of these glasses can miss those of real films by about 2 eV either way. Silica's is 9.9 eV against a measured 8.9 (Afanas'ev and Stesmans, 2000), and MgO's barriers on GaN are 2.3 eV for holes and 0.1 for electrons, against a measured 1.2 and 2.8 (Supardan and colleagues, 2019)."], "quench_ps": 13.8, "partly_crystallised": false, "strongest_bragg_peak_of_the_cations": 0.401, "barriers_ev": {"electrons": 0.568, "holes": 1.452}, "r2scan_gap_at_one_k_point_ev": 2.385, "largest_force_left_ev_angstrom": 0.178, "structure_from_learned_potential": {"lattice_angstrom": [[9.567, 5.524, 0.0], [-9.567, 5.524, 0.0], [0.0, 0.0, 47.063]], "sites_fractional": [["Ga", 0.0, 0.4995, 0.5954], ["Ga", 0.1698, 0.8356, 0.5948], ["Ga", 0.0005, 0.0017, 0.5955], ["Ga", 0.1676, 0.3373, 0.5974], ["Ga", 0.3367, 0.6697, 0.5969], ["Ga", 0.3353, 0.1703, 0.5941], ["Ga", 0.5, 0.5005, 0.5969], ["Ga", 0.6681, 0.8374, 0.596], ["Ga", 0.5016, 0.0025, 0.5951], ["Ga", 0.6657, 0.3338, 0.5946], ["Ga", 0.8375, 0.6658, 0.5989], ["Ga", 0.8357, 0.1695, 0.5949], ["N", 0.1691, 0.6666, 0.583], ["N", 0.336, 0.0023, 0.5815], ["N", 0.1662, 0.1697, 0.583], ["N", 0.3341, 0.503, 0.5827], ["N", 0.5005, 0.835, 0.5822], ["N", 0.5017, 0.3376, 0.5813], ["N", 0.6709, 0.6694, 0.5845], ["N", 0.8346, 0.0017, 0.5818], ["N", 0.6682, 0.1674, 0.5822], ["N", 0.8342, 0.5017, 0.5823], ["N", 0.9992, 0.8334, 0.5828], ["N", 0.0021, 0.3344, 0.5818], ["Ga", 0.1674, 0.6663, 0.5413], ["Ga", 0.3338, 0.0002, 0.5405], ["Ga", 0.1662, 0.1675, 0.5413], ["Ga", 0.3333, 0.5003, 0.5415], ["Ga", 0.4998, 0.8331, 0.541], ["Ga", 0.5004, 0.3345, 0.5406], ["Ga", 0.6677, 0.6668, 0.5421], ["Ga", 0.8334, 0.0, 0.5408], ["Ga", 0.667, 0.1667, 0.5407], ["Ga", 0.8337, 0.5009, 0.5411], ["Ga", 0.999, 0.8327, 0.5414], ["Ga", 0.0008, 0.3336, 0.5409], ["N", 0.0, 0.5, 0.5274], ["N", 0.1667, 0.8333, 0.5274], ["N", 0.0, 0.0, 0.5274], ["N", 0.1667, 0.3333, 0.5274], ["N", 0.3333, 0.6667, 0.5274], ["N", 0.3333, 0.1667, 0.5274], ["N", 0.5, 0.5, 0.5274], ["N", 0.6667, 0.8333, 0.5274], ["N", 0.5, 0.0, 0.5274], ["N", 0.6667, 0.3333, 0.5274], ["N", 0.8333, 0.6667, 0.5274], ["N", 0.8333, 0.1667, 0.5274], ["Ga", 0.0, 0.5, 0.4858], ["Ga", 0.1667, 0.8333, 0.4858], ["Ga", 0.0, 0.0, 0.4858], ["Ga", 0.1667, 0.3333, 0.4858], ["Ga", 0.3333, 0.6667, 0.4858], ["Ga", 0.3333, 0.1667, 0.4858], ["Ga", 0.5, 0.5, 0.4858], ["Ga", 0.6667, 0.8333, 0.4858], ["Ga", 0.5, 0.0, 0.4858], ["Ga", 0.6667, 0.3333, 0.4858], ["Ga", 0.8333, 0.6667, 0.4858], ["Ga", 0.8333, 0.1667, 0.4858], ["N", 0.1667, 0.6667, 0.4722], ["N", 0.3333, 1.0, 0.4722], ["N", 0.1667, 0.1667, 0.4722], ["N", 0.3333, 0.5, 0.4722], ["N", 0.5, 0.8333, 0.4722], ["N", 0.5, 0.3333, 0.4722], ["N", 0.6667, 0.6667, 0.4722], ["N", 0.8333, 1.0, 0.4722], ["N", 0.6667, 0.1667, 0.4722], ["N", 0.8333, 0.5, 0.4722], ["N", 0.0, 0.8333, 0.4722], ["N", 1.0, 0.3333, 0.4722], ["Ga", 0.1667, 0.6667, 0.4306], ["Ga", 0.3333, 1.0, 0.4306], ["Ga", 0.1667, 0.1667, 0.4306], ["Ga", 0.3333, 0.5, 0.4306], ["Ga", 0.5, 0.8333, 0.4306], ["Ga", 0.5, 0.3333, 0.4306], ["Ga", 0.6667, 0.6667, 0.4306], ["Ga", 0.8333, 1.0, 0.4306], ["Ga", 0.6667, 0.1667, 0.4306], ["Ga", 0.8333, 0.5, 0.4306], ["Ga", 0.0, 0.8333, 0.4306], ["Ga", 1.0, 0.3333, 0.4306], ["N", 0.0, 0.5, 0.417], ["N", 0.1667, 0.8333, 0.417], ["N", 0.0, 0.0, 0.417], ["N", 0.1667, 0.3333, 0.417], ["N", 0.3333, 0.6667, 0.417], ["N", 0.3333, 0.1667, 0.417], ["N", 0.5, 0.5, 0.417], ["N", 0.6667, 0.8333, 0.417], ["N", 0.5, 0.0, 0.417], ["N", 0.6667, 0.3333, 0.417], ["N", 0.8333, 0.6667, 0.417], ["N", 0.8333, 0.1667, 0.417], ["Ga", 0.0, 0.5, 0.3754], ["Ga", 0.1667, 0.8333, 0.3754], ["Ga", 0.0, 0.0, 0.3754], ["Ga", 0.1667, 0.3333, 0.3754], ["Ga", 0.3333, 0.6667, 0.3754], ["Ga", 0.3333, 0.1667, 0.3754], ["Ga", 0.5, 0.5, 0.3754], ["Ga", 0.6667, 0.8333, 0.3754], ["Ga", 0.5, 0.0, 0.3754], ["Ga", 0.6667, 0.3333, 0.3754], ["Ga", 0.8333, 0.6667, 0.3754], ["Ga", 0.8333, 0.1667, 0.3754], ["N", 0.1667, 0.6667, 0.3618], ["N", 0.3333, 1.0, 0.3618], ["N", 0.1667, 0.1667, 0.3618], ["N", 0.3333, 0.5, 0.3618], ["N", 0.5, 0.8333, 0.3618], ["N", 0.5, 0.3333, 0.3618], ["N", 0.6667, 0.6667, 0.3618], ["N", 0.8333, 1.0, 0.3618], ["N", 0.6667, 0.1667, 0.3618], ["N", 0.8333, 0.5, 0.3618], ["N", 0.0, 0.8333, 0.3618], ["N", 1.0, 0.3333, 0.3618], ["H", 0.3333, 1.0, 0.3402], ["H", 0.1667, 0.1667, 0.3402], ["H", 0.3333, 0.5, 0.3402], ["H", 0.5, 0.8333, 0.3402], ["H", 0.6667, 0.6667, 0.3402], ["H", 0.6667, 0.1667, 0.3402], ["H", 0.8333, 0.5, 0.3402], ["H", 0.0, 0.8333, 0.3402], ["H", 1.0, 0.3333, 0.3402], ["Ga", 0.002, 0.5007, 0.0], ["Ga", 0.1652, 0.8334, 0.999], ["Ga", 0.0007, 0.999, 0.0006], ["Ga", 0.1658, 0.3343, 0.0024], ["Ga", 0.3326, 0.6688, 0.0004], ["Ga", 0.3374, 0.171, 0.999], ["Ga", 0.5039, 0.5038, 0.9984], ["Ga", 0.6678, 0.8313, 1.0], ["Ga", 0.5037, 0.0021, 0.0002], ["Ga", 0.67, 0.3353, 0.0012], ["Ga", 0.836, 0.6663, 0.0018], ["Ga", 0.837, 0.1705, 0.9999], ["N", 0.1665, 0.6688, 0.014], ["N", 0.3342, 0.0006, 0.0121], ["N", 0.1681, 0.1669, 0.0133], ["N", 0.3365, 0.5028, 0.0129], ["N", 0.5017, 0.8344, 0.0132], ["N", 0.5037, 0.338, 0.0135], ["N", 0.6683, 0.6659, 0.0142], ["N", 0.8337, 0.0014, 0.0127], ["N", 0.669, 0.1676, 0.0143], ["N", 0.8363, 0.5001, 0.0147], ["N", 0.0021, 0.8343, 0.0145], ["N", 0.9989, 0.3345, 0.015], ["Ga", 0.1662, 0.6669, 0.0551], ["Ga", 0.3332, 1.0, 0.0544], ["Ga", 0.1671, 0.1663, 0.055], ["Ga", 0.3346, 0.5009, 0.0548], ["Ga", 0.5004, 0.8336, 0.0549], ["Ga", 0.5007, 0.3345, 0.0548], ["Ga", 0.6666, 0.666, 0.0552], ["Ga", 0.8333, 0.0003, 0.0547], ["Ga", 0.6674, 0.167, 0.0553], ["Ga", 0.834, 0.4998, 0.0555], ["Ga", 0.0006, 0.8332, 0.0554], ["Ga", 0.9991, 0.3336, 0.0557], ["N", 0.0, 0.5, 0.0688], ["N", 0.1667, 0.8333, 0.0688], ["N", 0.0, 0.0, 0.0688], ["N", 0.1667, 0.3333, 0.0688], ["N", 0.3333, 0.6667, 0.0688], ["N", 0.3333, 0.1667, 0.0688], ["N", 0.5, 0.5, 0.0688], ["N", 0.6667, 0.8333, 0.0688], ["N", 0.5, 0.0, 0.0688], ["N", 0.6667, 0.3333, 0.0688], ["N", 0.8333, 0.6667, 0.0688], ["N", 0.8333, 0.1667, 0.0688], ["Ga", 0.0, 0.5, 0.1104], ["Ga", 0.1667, 0.8333, 0.1104], ["Ga", 0.0, 0.0, 0.1104], ["Ga", 0.1667, 0.3333, 0.1104], ["Ga", 0.3333, 0.6667, 0.1104], ["Ga", 0.3333, 0.1667, 0.1104], ["Ga", 0.5, 0.5, 0.1104], ["Ga", 0.6667, 0.8333, 0.1104], ["Ga", 0.5, 0.0, 0.1104], ["Ga", 0.6667, 0.3333, 0.1104], ["Ga", 0.8333, 0.6667, 0.1104], ["Ga", 0.8333, 0.1667, 0.1104], ["N", 0.1667, 0.6667, 0.124], ["N", 0.3333, 1.0, 0.124], ["N", 0.1667, 0.1667, 0.124], ["N", 0.3333, 0.5, 0.124], ["N", 0.5, 0.8333, 0.124], ["N", 0.5, 0.3333, 0.124], ["N", 0.6667, 0.6667, 0.124], ["N", 0.8333, 1.0, 0.124], ["N", 0.6667, 0.1667, 0.124], ["N", 0.8333, 0.5, 0.124], ["N", 0.0, 0.8333, 0.124], ["N", 1.0, 0.3333, 0.124], ["Ga", 0.1667, 0.6667, 0.1656], ["Ga", 0.3333, 1.0, 0.1656], ["Ga", 0.1667, 0.1667, 0.1656], ["Ga", 0.3333, 0.5, 0.1656], ["Ga", 0.5, 0.8333, 0.1656], ["Ga", 0.5, 0.3333, 0.1656], ["Ga", 0.6667, 0.6667, 0.1656], ["Ga", 0.8333, 1.0, 0.1656], ["Ga", 0.6667, 0.1667, 0.1656], ["Ga", 0.8333, 0.5, 0.1656], ["Ga", 0.0, 0.8333, 0.1656], ["Ga", 1.0, 0.3333, 0.1656], ["N", 0.0, 0.5, 0.1792], ["N", 0.1667, 0.8333, 0.1792], ["N", 0.0, 0.0, 0.1792], ["N", 0.1667, 0.3333, 0.1792], ["N", 0.3333, 0.6667, 0.1792], ["N", 0.3333, 0.1667, 0.1792], ["N", 0.5, 0.5, 0.1792], ["N", 0.6667, 0.8333, 0.1792], ["N", 0.5, 0.0, 0.1792], ["N", 0.6667, 0.3333, 0.1792], ["N", 0.8333, 0.6667, 0.1792], ["N", 0.8333, 0.1667, 0.1792], ["Ga", 0.0, 0.5, 0.2207], ["Ga", 0.1667, 0.8333, 0.2207], ["Ga", 0.0, 0.0, 0.2207], ["Ga", 0.1667, 0.3333, 0.2207], ["Ga", 0.3333, 0.6667, 0.2207], ["Ga", 0.3333, 0.1667, 0.2207], ["Ga", 0.5, 0.5, 0.2207], ["Ga", 0.6667, 0.8333, 0.2207], ["Ga", 0.5, 0.0, 0.2207], ["Ga", 0.6667, 0.3333, 0.2207], ["Ga", 0.8333, 0.6667, 0.2207], ["Ga", 0.8333, 0.1667, 0.2207], ["N", 0.1667, 0.6667, 0.2343], ["N", 0.3333, 1.0, 0.2343], ["N", 0.1667, 0.1667, 0.2343], ["N", 0.3333, 0.5, 0.2343], ["N", 0.5, 0.8333, 0.2343], ["N", 0.5, 0.3333, 0.2343], ["N", 0.6667, 0.6667, 0.2343], ["N", 0.8333, 1.0, 0.2343], ["N", 0.6667, 0.1667, 0.2343], ["N", 0.8333, 0.5, 0.2343], ["N", 0.0, 0.8333, 0.2343], ["N", 1.0, 0.3333, 0.2343], ["H", 0.3333, 1.0, 0.256], ["H", 0.1667, 0.1667, 0.256], ["H", 0.3333, 0.5, 0.256], ["H", 0.5, 0.8333, 0.256], ["H", 0.6667, 0.6667, 0.256], ["H", 0.6667, 0.1667, 0.256], ["H", 0.8333, 0.5, 0.256], ["H", 0.0, 0.8333, 0.256], ["H", 1.0, 0.3333, 0.256], ["Nb", 0.7752, 0.6764, 0.8251], ["O", 0.4057, 0.9126, 0.6853], ["O", 0.6774, 0.5007, 0.9203], ["O", 0.3496, 0.1746, 0.6322], ["O", 0.3912, 0.2711, 0.8871], ["Nb", 0.4511, 0.3135, 0.7197], ["O", 0.4855, 0.5322, 0.9009], ["O", 0.5469, 0.7791, 0.9128], ["O", 0.5461, 0.216, 0.9163], ["Zr", 0.3428, 0.4904, 0.6622], ["O", 0.0088, 0.5061, 0.9605], ["O", 0.7019, 0.7361, 0.7339], ["O", 0.1115, 0.1123, 0.7975], ["O", 0.6743, 0.915, 0.863], ["Zr", 0.244, 0.1097, 0.7672], ["O", 0.6611, 0.7926, 0.9622], ["O", 0.8677, 0.8709, 0.6811], ["O", 0.232, 0.2981, 0.9221], ["O", 0.8118, 0.7694, 0.7899], ["O", 0.9475, 0.6335, 0.7635], ["O", 0.493, 0.6868, 0.6829], ["O", 0.6882, 0.5858, 0.6858], ["O", 0.479, 0.498, 0.6351], ["Nb", 0.501, 0.8521, 0.6602], ["O", 0.8554, 0.3556, 0.9199], ["O", 0.3163, 0.8227, 0.9098], ["O", 0.9272, 0.824, 0.8434], ["O", 0.6822, 0.0713, 0.9047], ["Zr", 0.5705, 0.3138, 0.8023], ["Nb", 0.0033, 0.3688, 0.6634], ["Zr", 0.7581, 0.6215, 0.7588], ["Zr", 0.429, 0.3426, 0.931], ["O", 0.4994, 1.0, 0.6354], ["Nb", 0.533, 0.221, 0.8763], ["O", 0.3523, 0.723, 0.8573], ["Zr", 0.4347, 0.4586, 0.8618], ["O", 0.507, 0.5162, 0.9583], ["O", 0.6691, 0.8795, 0.6344], ["Nb", 0.1927, 0.6948, 0.9351], ["O", 0.6474, 0.5134, 0.7931], ["Nb", 0.8342, 0.5105, 0.9357], ["O", 0.6559, 0.3242, 0.6333], ["Nb", 0.1316, 0.7603, 0.7739], ["O", 0.8495, 0.6515, 0.963], ["O", 0.859, 0.1719, 0.6341], ["Nb", 0.0343, 0.3453, 0.9338], ["O", 0.1674, 0.8415, 0.633], ["Nb", 0.0841, 0.9931, 0.8283], ["O", 0.6804, 0.9388, 0.6838], ["Nb", 0.9985, 0.8543, 0.9338], ["Zr", 0.1602, 0.1849, 0.8868], ["O", 0.3112, 0.6925, 0.9622], ["O", 0.8307, 0.2013, 0.8484], ["O", 0.3557, 0.5214, 0.8218], ["O", 0.2008, 0.669, 0.8003], ["Nb", 0.8295, 0.0789, 0.8737], ["Zr", 0.7478, 0.4563, 0.6633], ["O", 0.3267, 0.2982, 0.7501], ["Zr", 0.4915, 0.8744, 0.8846], ["O", 0.3658, 0.2077, 0.9616], ["O", 0.8584, 0.6522, 0.6388], ["Nb", 0.682, 0.1709, 0.9385], ["Zr", 0.4208, 0.1108, 0.661], ["O", 0.1042, 0.9858, 0.9081], ["O", 0.1689, 0.3648, 0.6364], ["O", 0.5138, 0.3305, 0.8413], ["O", 0.8148, 0.7892, 0.9167], ["O", 0.994, 0.9659, 0.9622], ["O", 0.6189, 0.6317, 0.8454], ["O", 0.4133, 0.1463, 0.7875], ["O", 0.9625, 0.1803, 0.6811], ["O", 0.9737, 0.1913, 0.9048], ["O", 0.4836, 0.0466, 0.8648], ["O", 0.3679, 0.1135, 0.7266], ["O", 0.8617, 0.3883, 0.6829], ["O", 0.1474, 0.5169, 0.9159], ["O", 0.1453, 0.8215, 0.9589], ["O", 0.9823, 0.4734, 0.6339], ["O", 0.1277, 0.3412, 0.9649], ["O", 0.1624, 0.4868, 0.6818], ["O", 0.224, 0.0117, 0.6786], ["Nb", 0.6848, 0.7437, 0.6953], ["O", 0.5491, 0.2829, 0.6849], ["O", 0.1506, 0.8937, 0.8035], ["Zr", 0.0352, 0.8421, 0.6596], ["O", 0.9834, 0.0695, 0.8576], ["O", 0.253, 0.7758, 0.7457], ["O", 0.9975, 0.6687, 0.918], ["O", 0.5499, 0.0371, 0.9616], ["Nb", 0.853, 0.028, 0.6589], ["Nb", 0.6255, 0.6836, 0.9298], ["O", 0.2301, 0.3624, 0.8641], ["O", 0.9784, 0.9869, 0.6354], ["O", 0.1304, 0.9167, 0.7486], ["Nb", 0.2427, 0.587, 0.8314], ["O", 0.375, 0.3872, 0.6943], ["O", 0.8517, 0.556, 0.8315], ["O", 0.7453, 0.3041, 0.8064], ["O", 0.7271, 0.3457, 0.8699], ["O", 0.0591, 0.7558, 0.6944], ["O", 0.7018, 0.3413, 0.9621], ["Nb", 0.8533, 0.3869, 0.8391], ["O", 0.6197, 0.4316, 0.7394], ["Zr", 0.2356, 0.8958, 0.7126], ["O", 0.2229, 0.0819, 0.8529], ["O", 0.3712, 0.6936, 0.6373], ["O", 0.845, 0.1913, 0.9596], ["O", 0.049, 0.4654, 0.8416]]}, "structure_after_r2scan": {"lattice_angstrom": [[9.567, 5.524, 0.0], [-9.567, 5.524, 0.0], [0.0, 0.0, 47.063]], "sites_fractional": [["Ga", 0.0003, 0.4981, 0.5969], ["Ga", 0.1721, 0.8386, 0.5958], ["Ga", 0.9993, 0.0005, 0.5956], ["Ga", 0.1683, 0.3346, 0.5971], ["Ga", 0.3365, 0.6662, 0.5966], ["Ga", 0.3371, 0.1703, 0.5956], ["Ga", 0.5009, 0.4996, 0.5965], ["Ga", 0.668, 0.8356, 0.5955], ["Ga", 0.5023, 0.9989, 0.5958], ["Ga", 0.6675, 0.3359, 0.5966], ["Ga", 0.8399, 0.6672, 0.5961], ["Ga", 0.8359, 0.1678, 0.5957], ["N", 0.1686, 0.6673, 0.5841], ["N", 0.3389, 0.0032, 0.582], ["N", 0.1671, 0.1674, 0.5833], ["N", 0.3337, 0.5004, 0.5825], ["N", 0.5002, 0.8327, 0.5821], ["N", 0.5032, 0.3359, 0.582], ["N", 0.6712, 0.6685, 0.5839], ["N", 0.8344, 0.0013, 0.5818], ["N", 0.6682, 0.1675, 0.5835], ["N", 0.8363, 0.5002, 0.5822], ["N", 0.0035, 0.8361, 0.5823], ["N", 0.0022, 0.3338, 0.5826], ["Ga", 0.1669, 0.6665, 0.5417], ["Ga", 0.3343, 0.0006, 0.5409], ["Ga", 0.1667, 0.1671, 0.5414], ["Ga", 0.3331, 0.4999, 0.5413], ["Ga", 0.4997, 0.8331, 0.5409], ["Ga", 0.5007, 0.3339, 0.541], ["Ga", 0.6673, 0.6667, 0.5416], ["Ga", 0.8336, 0.0003, 0.5407], ["Ga", 0.6668, 0.167, 0.5414], ["Ga", 0.8338, 0.4999, 0.5411], ["Ga", 0.0003, 0.8337, 0.541], ["Ga", 0.0007, 0.3336, 0.5412], ["N", 0.0, 0.5, 0.5274], ["N", 0.1667, 0.8333, 0.5274], ["N", 0.0, 0.0, 0.5274], ["N", 0.1667, 0.3333, 0.5274], ["N", 0.3333, 0.6667, 0.5274], ["N", 0.3333, 0.1667, 0.5274], ["N", 0.5, 0.5, 0.5274], ["N", 0.6667, 0.8333, 0.5274], ["N", 0.5, 0.0, 0.5274], ["N", 0.6667, 0.3333, 0.5274], ["N", 0.8333, 0.6667, 0.5274], ["N", 0.8333, 0.1667, 0.5274], ["Ga", 0.0, 0.5, 0.4858], ["Ga", 0.1667, 0.8333, 0.4858], ["Ga", 0.0, 0.0, 0.4858], ["Ga", 0.1667, 0.3333, 0.4858], ["Ga", 0.3333, 0.6667, 0.4858], ["Ga", 0.3333, 0.1667, 0.4858], ["Ga", 0.5, 0.5, 0.4858], ["Ga", 0.6667, 0.8333, 0.4858], ["Ga", 0.5, 0.0, 0.4858], ["Ga", 0.6667, 0.3333, 0.4858], ["Ga", 0.8333, 0.6667, 0.4858], ["Ga", 0.8333, 0.1667, 0.4858], ["N", 0.1667, 0.6667, 0.4722], ["N", 0.3333, 1.0, 0.4722], ["N", 0.1667, 0.1667, 0.4722], ["N", 0.3333, 0.5, 0.4722], ["N", 0.5, 0.8333, 0.4722], ["N", 0.5, 0.3333, 0.4722], ["N", 0.6667, 0.6667, 0.4722], ["N", 0.8333, 1.0, 0.4722], ["N", 0.6667, 0.1667, 0.4722], ["N", 0.8333, 0.5, 0.4722], ["N", 0.0, 0.8333, 0.4722], ["N", 1.0, 0.3333, 0.4722], ["Ga", 0.1667, 0.6667, 0.4306], ["Ga", 0.3333, 1.0, 0.4306], ["Ga", 0.1667, 0.1667, 0.4306], ["Ga", 0.3333, 0.5, 0.4306], ["Ga", 0.5, 0.8333, 0.4306], ["Ga", 0.5, 0.3333, 0.4306], ["Ga", 0.6667, 0.6667, 0.4306], ["Ga", 0.8333, 1.0, 0.4306], ["Ga", 0.6667, 0.1667, 0.4306], ["Ga", 0.8333, 0.5, 0.4306], ["Ga", 0.0, 0.8333, 0.4306], ["Ga", 1.0, 0.3333, 0.4306], ["N", 0.0, 0.5, 0.417], ["N", 0.1667, 0.8333, 0.417], ["N", 0.0, 0.0, 0.417], ["N", 0.1667, 0.3333, 0.417], ["N", 0.3333, 0.6667, 0.417], ["N", 0.3333, 0.1667, 0.417], ["N", 0.5, 0.5, 0.417], ["N", 0.6667, 0.8333, 0.417], ["N", 0.5, 0.0, 0.417], ["N", 0.6667, 0.3333, 0.417], ["N", 0.8333, 0.6667, 0.417], ["N", 0.8333, 0.1667, 0.417], ["Ga", 0.0, 0.5, 0.3754], ["Ga", 0.1667, 0.8333, 0.3754], ["Ga", 0.0, 0.0, 0.3754], ["Ga", 0.1667, 0.3333, 0.3754], ["Ga", 0.3333, 0.6667, 0.3754], ["Ga", 0.3333, 0.1667, 0.3754], ["Ga", 0.5, 0.5, 0.3754], ["Ga", 0.6667, 0.8333, 0.3754], ["Ga", 0.5, 0.0, 0.3754], ["Ga", 0.6667, 0.3333, 0.3754], ["Ga", 0.8333, 0.6667, 0.3754], ["Ga", 0.8333, 0.1667, 0.3754], ["N", 0.1667, 0.6667, 0.3618], ["N", 0.3333, 1.0, 0.3618], ["N", 0.1667, 0.1667, 0.3618], ["N", 0.3333, 0.5, 0.3618], ["N", 0.5, 0.8333, 0.3618], ["N", 0.5, 0.3333, 0.3618], ["N", 0.6667, 0.6667, 0.3618], ["N", 0.8333, 1.0, 0.3618], ["N", 0.6667, 0.1667, 0.3618], ["N", 0.8333, 0.5, 0.3618], ["N", 0.0, 0.8333, 0.3618], ["N", 1.0, 0.3333, 0.3618], ["H", 0.3333, 1.0, 0.3402], ["H", 0.1667, 0.1667, 0.3402], ["H", 0.3333, 0.5, 0.3402], ["H", 0.5, 0.8333, 0.3402], ["H", 0.6667, 0.6667, 0.3402], ["H", 0.6667, 0.1667, 0.3402], ["H", 0.8333, 0.5, 0.3402], ["H", 0.0, 0.8333, 0.3402], ["H", 1.0, 0.3333, 0.3402], ["Ga", 0.9968, 0.4999, 0.0006], ["Ga", 0.161, 0.8305, 0.9986], ["Ga", 0.9966, 0.9954, 0.0003], ["Ga", 0.1627, 0.3327, 0.0026], ["Ga", 0.3284, 0.6661, 0.0005], ["Ga", 0.3326, 0.1685, 0.9985], ["Ga", 0.499, 0.4995, 0.9984], ["Ga", 0.6634, 0.8275, 0.9997], ["Ga", 0.5014, 0.001, 0.9996], ["Ga", 0.6665, 0.3317, 0.0009], ["Ga", 0.8314, 0.6637, 0.0008], ["Ga", 0.8341, 0.1679, 0.9986], ["N", 0.1633, 0.6673, 0.0142], ["N", 0.3313, 0.9988, 0.0116], ["N", 0.1637, 0.1642, 0.0132], ["N", 0.3333, 0.5008, 0.0131], ["N", 0.4983, 0.8325, 0.0128], ["N", 0.4996, 0.334, 0.0131], ["N", 0.6641, 0.6628, 0.0139], ["N", 0.8299, 0.9986, 0.0122], ["N", 0.6678, 0.1654, 0.0139], ["N", 0.8308, 0.4981, 0.0146], ["N", 0.9982, 0.8311, 0.0142], ["N", 0.9946, 0.3325, 0.0146], ["Ga", 0.1658, 0.667, 0.0552], ["Ga", 0.3328, 0.9996, 0.0541], ["Ga", 0.1665, 0.1658, 0.055], ["Ga", 0.3344, 0.5008, 0.055], ["Ga", 0.5, 0.8335, 0.0547], ["Ga", 0.5002, 0.334, 0.0547], ["Ga", 0.6662, 0.6657, 0.055], ["Ga", 0.8328, 0.0002, 0.0545], ["Ga", 0.6674, 0.1668, 0.0551], ["Ga", 0.8331, 0.4999, 0.0554], ["Ga", 0.0, 0.8327, 0.0552], ["Ga", 0.9982, 0.3332, 0.0555], ["N", 0.0, 0.5, 0.0688], ["N", 0.1667, 0.8333, 0.0688], ["N", 0.0, 0.0, 0.0688], ["N", 0.1667, 0.3333, 0.0688], ["N", 0.3333, 0.6667, 0.0688], ["N", 0.3333, 0.1667, 0.0688], ["N", 0.5, 0.5, 0.0688], ["N", 0.6667, 0.8333, 0.0688], ["N", 0.5, 0.0, 0.0688], ["N", 0.6667, 0.3333, 0.0688], ["N", 0.8333, 0.6667, 0.0688], ["N", 0.8333, 0.1667, 0.0688], ["Ga", 0.0, 0.5, 0.1104], ["Ga", 0.1667, 0.8333, 0.1104], ["Ga", 0.0, 0.0, 0.1104], ["Ga", 0.1667, 0.3333, 0.1104], ["Ga", 0.3333, 0.6667, 0.1104], ["Ga", 0.3333, 0.1667, 0.1104], ["Ga", 0.5, 0.5, 0.1104], ["Ga", 0.6667, 0.8333, 0.1104], ["Ga", 0.5, 0.0, 0.1104], ["Ga", 0.6667, 0.3333, 0.1104], ["Ga", 0.8333, 0.6667, 0.1104], ["Ga", 0.8333, 0.1667, 0.1104], ["N", 0.1667, 0.6667, 0.124], ["N", 0.3333, 1.0, 0.124], ["N", 0.1667, 0.1667, 0.124], ["N", 0.3333, 0.5, 0.124], ["N", 0.5, 0.8333, 0.124], ["N", 0.5, 0.3333, 0.124], ["N", 0.6667, 0.6667, 0.124], ["N", 0.8333, 1.0, 0.124], ["N", 0.6667, 0.1667, 0.124], ["N", 0.8333, 0.5, 0.124], ["N", 0.0, 0.8333, 0.124], ["N", 1.0, 0.3333, 0.124], ["Ga", 0.1667, 0.6667, 0.1656], ["Ga", 0.3333, 1.0, 0.1656], ["Ga", 0.1667, 0.1667, 0.1656], ["Ga", 0.3333, 0.5, 0.1656], ["Ga", 0.5, 0.8333, 0.1656], ["Ga", 0.5, 0.3333, 0.1656], ["Ga", 0.6667, 0.6667, 0.1656], ["Ga", 0.8333, 1.0, 0.1656], ["Ga", 0.6667, 0.1667, 0.1656], ["Ga", 0.8333, 0.5, 0.1656], ["Ga", 0.0, 0.8333, 0.1656], ["Ga", 1.0, 0.3333, 0.1656], ["N", 0.0, 0.5, 0.1792], ["N", 0.1667, 0.8333, 0.1792], ["N", 0.0, 0.0, 0.1792], ["N", 0.1667, 0.3333, 0.1792], ["N", 0.3333, 0.6667, 0.1792], ["N", 0.3333, 0.1667, 0.1792], ["N", 0.5, 0.5, 0.1792], ["N", 0.6667, 0.8333, 0.1792], ["N", 0.5, 0.0, 0.1792], ["N", 0.6667, 0.3333, 0.1792], ["N", 0.8333, 0.6667, 0.1792], ["N", 0.8333, 0.1667, 0.1792], ["Ga", 0.0, 0.5, 0.2207], ["Ga", 0.1667, 0.8333, 0.2207], ["Ga", 0.0, 0.0, 0.2207], ["Ga", 0.1667, 0.3333, 0.2207], ["Ga", 0.3333, 0.6667, 0.2207], ["Ga", 0.3333, 0.1667, 0.2207], ["Ga", 0.5, 0.5, 0.2207], ["Ga", 0.6667, 0.8333, 0.2207], ["Ga", 0.5, 0.0, 0.2207], ["Ga", 0.6667, 0.3333, 0.2207], ["Ga", 0.8333, 0.6667, 0.2207], ["Ga", 0.8333, 0.1667, 0.2207], ["N", 0.1667, 0.6667, 0.2343], ["N", 0.3333, 1.0, 0.2343], ["N", 0.1667, 0.1667, 0.2343], ["N", 0.3333, 0.5, 0.2343], ["N", 0.5, 0.8333, 0.2343], ["N", 0.5, 0.3333, 0.2343], ["N", 0.6667, 0.6667, 0.2343], ["N", 0.8333, 1.0, 0.2343], ["N", 0.6667, 0.1667, 0.2343], ["N", 0.8333, 0.5, 0.2343], ["N", 0.0, 0.8333, 0.2343], ["N", 1.0, 0.3333, 0.2343], ["H", 0.3333, 1.0, 0.256], ["H", 0.1667, 0.1667, 0.256], ["H", 0.3333, 0.5, 0.256], ["H", 0.5, 0.8333, 0.256], ["H", 0.6667, 0.6667, 0.256], ["H", 0.6667, 0.1667, 0.256], ["H", 0.8333, 0.5, 0.256], ["H", 0.0, 0.8333, 0.256], ["H", 1.0, 0.3333, 0.256], ["Nb", 0.7483, 0.6325, 0.8259], ["O", 0.3671, 0.856, 0.6845], ["O", 0.6607, 0.4869, 0.9217], ["O", 0.3503, 0.1738, 0.634], ["O", 0.3566, 0.2401, 0.8869], ["Nb", 0.4085, 0.2373, 0.7209], ["O", 0.4612, 0.4994, 0.9006], ["O", 0.5159, 0.7449, 0.9134], ["O", 0.5279, 0.2007, 0.9145], ["Zr", 0.3439, 0.4541, 0.6637], ["O", 0.99, 0.5158, 0.9617], ["O", 0.6794, 0.6849, 0.7328], ["O", 0.0506, 0.0468, 0.7959], ["O", 0.6395, 0.8689, 0.8639], ["Zr", 0.1779, 0.0347, 0.7643], ["O", 0.646, 0.7796, 0.9619], ["O", 0.8593, 0.8566, 0.6818], ["O", 0.1916, 0.2736, 0.92], ["O", 0.7937, 0.7237, 0.7898], ["O", 0.9022, 0.5629, 0.7661], ["O", 0.4906, 0.6569, 0.6816], ["O", 0.7042, 0.5679, 0.683], ["O", 0.4785, 0.49, 0.6345], ["Nb", 0.4865, 0.8257, 0.6607], ["O", 0.8367, 0.3423, 0.9187], ["O", 0.2876, 0.7931, 0.9092], ["O", 0.8995, 0.7817, 0.8443], ["O", 0.6641, 0.047, 0.9042], ["Zr", 0.5206, 0.2732, 0.7976], ["Nb", 0.0098, 0.3463, 0.6647], ["Zr", 0.7227, 0.5698, 0.7606], ["Zr", 0.4278, 0.3281, 0.9294], ["O", 0.4914, 0.9787, 0.6364], ["Nb", 0.4959, 0.1819, 0.8743], ["O", 0.3161, 0.6576, 0.859], ["Zr", 0.4123, 0.4291, 0.8611], ["O", 0.4918, 0.4995, 0.9582], ["O", 0.6648, 0.8662, 0.6342], ["Nb", 0.1685, 0.672, 0.9365], ["O", 0.6075, 0.4819, 0.7954], ["Nb", 0.824, 0.4953, 0.9358], ["O", 0.684, 0.3565, 0.6352], ["Nb", 0.088, 0.6915, 0.7764], ["O", 0.8311, 0.649, 0.9618], ["O", 0.8531, 0.1612, 0.6351], ["Nb", 0.0439, 0.3128, 0.9309], ["O", 0.1868, 0.8743, 0.6341], ["Nb", 0.0504, 0.9477, 0.8273], ["O", 0.6661, 0.9156, 0.6842], ["Nb", 0.9794, 0.8388, 0.934], ["Zr", 0.1266, 0.1498, 0.8835], ["O", 0.2941, 0.6762, 0.9624], ["O", 0.7764, 0.1409, 0.8452], ["O", 0.3337, 0.4814, 0.8193], ["O", 0.156, 0.6073, 0.8034], ["Nb", 0.7938, 0.036, 0.8724], ["Zr", 0.8211, 0.4885, 0.6602], ["O", 0.241, 0.2028, 0.7408], ["Zr", 0.4509, 0.825, 0.8838], ["O", 0.3471, 0.2004, 0.9606], ["O", 0.883, 0.6683, 0.6347], ["Nb", 0.6774, 0.1599, 0.9363], ["Zr", 0.3688, 0.0489, 0.6593], ["O", 0.0836, 0.9708, 0.9073], ["O", 0.1657, 0.3461, 0.6365], ["O", 0.4796, 0.292, 0.84], ["O", 0.7982, 0.778, 0.9164], ["O", 0.9817, 0.9568, 0.9619], ["O", 0.5961, 0.5966, 0.8471], ["O", 0.344, 0.1111, 0.7894], ["O", 0.9556, 0.1602, 0.682], ["O", 0.9472, 0.1582, 0.9009], ["O", 0.4479, 0.0041, 0.8657], ["O", 0.3229, 0.0296, 0.7332], ["O", 0.877, 0.3724, 0.6842], ["O", 0.1255, 0.4939, 0.9167], ["O", 0.1331, 0.8126, 0.9586], ["O", 0.9842, 0.4717, 0.6362], ["O", 0.1252, 0.3446, 0.9653], ["O", 0.1701, 0.46, 0.6834], ["O", 0.1916, 0.9781, 0.6841], ["Nb", 0.6783, 0.7101, 0.6943], ["O", 0.4814, 0.1774, 0.6909], ["O", 0.1123, 0.8415, 0.802], ["Zr", 0.0249, 0.8398, 0.6597], ["O", 0.9521, 0.0311, 0.8554], ["O", 0.2064, 0.7102, 0.7471], ["O", 0.9805, 0.6574, 0.9177], ["O", 0.5469, 0.0337, 0.9611], ["Nb", 0.8354, 0.009, 0.6594], ["Nb", 0.6106, 0.6652, 0.9308], ["O", 0.2016, 0.3467, 0.862], ["O", 0.9657, 0.9764, 0.6353], ["O", 0.0677, 0.8363, 0.7469], ["Nb", 0.2047, 0.5157, 0.8336], ["O", 0.3817, 0.3531, 0.6948], ["O", 0.8193, 0.5097, 0.8311], ["O", 0.6907, 0.2554, 0.8034], ["O", 0.6905, 0.2962, 0.8678], ["O", 0.0248, 0.7052, 0.6882], ["O", 0.6901, 0.3292, 0.9618], ["Nb", 0.8068, 0.3295, 0.8355], ["O", 0.5554, 0.3498, 0.7483], ["Zr", 0.1949, 0.8332, 0.7145], ["O", 0.1946, 0.0545, 0.8505], ["O", 0.3649, 0.6782, 0.6364], ["O", 0.8415, 0.1785, 0.9576], ["O", 0.9977, 0.3954, 0.8376]]}, "definitions": "The barrier for holes is the channel's valence edge less the insulator's, and that for electrons is the insulator's conduction edge less the channel's. By our own rule, the glass's valence edge passes over one filled level for every 20 anions, which in oxides usually puts it 0.2 to 0.7 eV under the highest, and with nitrogen can put it further. Its conduction edge passes over up to as many empty levels that are spread over fewer than ten atoms.", "run_times": ["r²SCAN and HSE06 on the channel's crystal (4 atoms): 11 s on 16 vCPUs (Intel Xeon).", "melt, quench and vibrations of the glass with PET-MAD, 6 runs (99 atoms): 1,714 to 1,851 s each on 4 vCPUs (AMD EPYC).", "r²SCAN relaxation of the glass in the DFT code, 6 runs (99 atoms): 218 to 491 s each on 16 vCPUs (Intel Xeon).", "levels of the glass in the DFT code, once with HSE06 and twice with dielectric-dependent PBE0, 6 runs (99 atoms): 232 to 501 s each on 16 vCPUs (AMD EPYC, Intel Xeon).", "melt and quench of the insulator on the channel with PET-MAD, 10 runs (276 atoms): 976 to 2,521 s each on 16 vCPUs (AMD EPYC, Intel Xeon).", "r²SCAN relaxation of the stack in the DFT code, 10 runs (366 atoms): 465 to 1,116 s each on 16 vCPUs (Intel Xeon)."]}